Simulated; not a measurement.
{"what": "The passage of one Cu atom through monolayer 1H-TaS₂ with O in place of one S of the upper face.", "series": ["Metals through monolayer 1H-TaS₂ with O in place of one S of the upper face (the metal changes)", "Cu through openings in monolayer 1H-TaS₂ (the opening changes)", "Cu through sheets with O in place of one chalcogen of the upper face (the sheet changes)"], "method": "Plane-wave PAW DFT in our DFT code, with a smooth cutoff about 540 eV, Gaussian smearing of 0.1 eV, a dipole correction and a search for lower electronic states at each minimum and top. Structures, and every value that names no other method, are from rev-vdW-DF2 on a shifted 2×2 k-mesh, at its own lattice constant. The values of r²SCAN+rVV10, RPBE are single points at those structures, and not their own minima or saddles. RPBE has no dispersion. In our tests r²SCAN+rVV10 made cells of this sheet magnetic with no guest, which is probably false and makes that method's values noisy. Each value under energies includes the change that rev-vdW-DF2 gave on a shifted 4×4 k-mesh. The periodic cell is neutral, with one guest, and the sheet free-standing, with no substrate, metal film or field. Energies are static, with no zero-point or thermal terms, and with collinear spin and no spin–orbit coupling.", "search": "The learned potential PET-MAD-S 1.6 proposed the structures: it dropped the atom on up to ten spots of each face (or of one, where they're alike) and put it at 16 random places in the sheet, all within 2.5 Å of the defect's middle, and relaxed 14 ways through, of which 2 had their minima relaxed in DFT. The minima and tops given here were then relaxed in rev-vdW-DF2, with every atom free and the cell fixed, the tops by a climbing elastic band. The atom was also dropped into the widest channel in rev-vdW-DF2 itself. The path is the lowest over all those hops, which may be joined through copies by symmetry. Hops that looked far lower than the highest weren't climbed. No path was tried on which the atom stays behind in place of one of the sheet's, so a lower route may exist.", "lab_check": "The barriers are unchecked, as we found no measured one for a metal's passage through a known opening. Against related measurements, mostly on supported sheets or bulk crystals, r²SCAN+rVV10 missed two of our marks. Taking a top under the free atom's energy plus 0.3 eV as passable, it gave 4 of 5 reported outcomes (3 of them inferred with DFT's help), but not the only one that was blocked, Au at bilayer silica. For K on graphene it gave a binding 46% (0.46 eV) stronger, and a height just over 7% lower, than those on graphite, against marks of 25% and 7%. It met our marks on 6 bond lengths in graphene's holes (1.2% off on average; 4 are EXAFS fits of N-doped carbon powders) and on adatoms' sites and magnetism (5 of 6 right, but not Co's site).", "known_errors": "The search can miss a lower path or minimum. A second one, with other random starts and twice the effort, moved 5 of 58 random cases' barriers by over 0.1 eV: one down by 0.4 eV (53%), and four up by 8 to 14%. Another learned potential led DFT to a barrier over 0.1 eV lower in 2 of 27 (by 4 to 5%), and to such a deeper minimum in 1 of 28 (by 7% of its binding). Cells about twice as large moved 10 barriers by 0.05 eV on average (1.5% of their mean, but 45% of the smallest), and their binding energies by up to 7%, though the cases that depend most on the k-mesh weren't among them. In 4 cases VASP, on the same structures, differed by up to 0.02 eV in the barrier (at most 8%) and up to 0.13 eV in the binding energy (29% of that one).", "definitions": "A minimum counts if the guest has pulled none of the sheet's atoms from its place and lies within 3.3 Å of the defect's axis, or else only where no other was found. A landing is the lowest such one that an atom dropped from that side relaxed into, which can lie within the sheet, or at which the proposed paths stopped at over 2.1 Å from the middle on that side, if the way from there has the same top. A barrier is the path's top over that landing, so it leaves out the energy to get away again afterwards. The binding energy is the free atom's and the empty sheet's, less that of the deepest minimum that counts, which needn't lie on the path. A height is over the sheet's middle plane, as that lies about the atom. The solid metal is fcc Cu.", "empty_sheet": {"cell": "Ta16O1S31", "unstrained_lattice_constant_A": 3.325, "faces_are_alike": false, "widest_straight_channel_radius_to_the_nuclei_A": 1.86, "cell_moment_muB": {"rev-vdW-DF2": 0.0, "r²SCAN+rVV10": 0.16, "RPBE": 0.0}, "work_function_of_the_upper_face_eV": 6.12, "about": "This is the lowest form that was found from starts near the plain cut. One whose atoms have hopped to other sites could be lower.", "largest_move_as_the_opening_relaxed_A": 0.2}, "free_atom_moment_muB": {"rev-vdW-DF2": 1.0, "r²SCAN+rVV10": 1.0, "RPBE": 1.0}, "energies": {"barrier_from_above_eV": {"rev-vdW-DF2": 2.43, "r²SCAN+rVV10": 2.51, "RPBE": 2.58}, "barrier_from_below_eV": {"rev-vdW-DF2": 2.84, "r²SCAN+rVV10": 2.93, "RPBE": 3.01}, "binding_energy_eV": {"rev-vdW-DF2": 3.09, "r²SCAN+rVV10": 3.41, "RPBE": 2.52}, "top_over_the_free_atom_eV": {"rev-vdW-DF2": -0.25, "r²SCAN+rVV10": -0.48, "RPBE": 0.48}, "deepest_minimum_over_the_solid_metal_eV": {"rev-vdW-DF2": 0.51}, "top_over_the_solid_metal_eV": {"rev-vdW-DF2": 3.35}, "deepest_minimum_over_an_adatom_on_the_perfect_sheet_eV": {"rev-vdW-DF2": -0.02, "r²SCAN+rVV10": -0.17, "RPBE": -0.07}, "top_over_an_adatom_on_the_perfect_sheet_eV": {"rev-vdW-DF2": 2.81, "r²SCAN+rVV10": 2.76, "RPBE": 2.94}}, "agreement": {"barrier_from_above": "The 3 functionals span 0.15 eV (6% of rev-vdW-DF2's value), and agree on the sign.", "binding_energy": "The 3 functionals span 0.89 eV (29% of rev-vdW-DF2's value), and agree on the sign.", "top_over_the_free_atom": "The 3 functionals span 0.96 eV (384% of rev-vdW-DF2's value), and differ in sign."}, "rates": {"about": "log₁₀ of the passages a second of an atom at the upper landing, by Arrhenius's law with an assumed, and not calculated, attempt frequency of 10¹³ per second. It leaves out getting away on the far side, and the atom's leaving by easier ways.", "at_100_C": {"rev-vdW-DF2": -19.8, "r²SCAN+rVV10": -20.9, "RPBE": -21.8, "spread_in_decades": 2.0}, "at_400_C": {"rev-vdW-DF2": -5.2, "r²SCAN+rVV10": -5.8, "RPBE": -6.3, "spread_in_decades": 1.1}}, "landing_from_above": {"height_A": 2.58, "nearest_neighbours_A": {"O": [2.2], "S": [2.25, 2.25], "Ta": [2.66]}, "guest_hirshfeld_moment_muB": 0.0, "guest_bader_charge_e": 0.58, "largest_move_of_a_sheet_atom_A": 0.13, "cell_moment_muB": {"rev-vdW-DF2": 0.0, "r²SCAN+rVV10": 0.55, "RPBE": 0.0}, "work_function_of_the_upper_face_eV": 5.69}, "landing_from_below": {"height_A": -2.68, "nearest_neighbours_A": {"S": [2.24, 2.25, 2.25], "Ta": [2.73]}, "guest_hirshfeld_moment_muB": 0.0, "guest_bader_charge_e": 0.52, "largest_move_of_a_sheet_atom_A": 0.07, "cell_moment_muB": {"rev-vdW-DF2": 0.0, "r²SCAN+rVV10": 1.06, "RPBE": 0.0}, "work_function_of_the_upper_face_eV": 6.07}, "top_of_the_path": {"height_A": 0.23, "nearest_neighbours_A": {"O": [2.01], "S": [2.24, 2.29], "Ta": [2.48, 2.55, 2.68]}, "guest_hirshfeld_moment_muB": 0.0, "guest_bader_charge_e": 0.33, "sheet_bonds_opened": ["O–Ta from 2.10 to 3.98 Å", "S–Ta from 2.51 to 3.80 Å"], "largest_move_of_a_sheet_atom_A": 1.37, "cell_moment_muB": {"rev-vdW-DF2": 0.0, "r²SCAN+rVV10": 1.03, "RPBE": 0.0}, "work_function_of_the_upper_face_eV": 5.78, "energy_of_bending_the_sheet_alone_eV": 2.88}, "path": {"about": "From above to below, in rev-vdW-DF2, without the finer mesh. Energies count from the landing from above, and the images' include the smearing's entropy.", "steps": [{"minimum_eV": 0.0, "height_A": 2.58, "nearest_neighbours_A": {"O": [2.2], "S": [2.25, 2.25], "Ta": [2.66]}}, {"hop": "climbed", "top_eV": 2.45, "images_height_A": [2.58, 2.13, 1.61, 0.99, 0.23, -0.61, -1.55, -1.85, -2.22], "images_eV": [0.0, 0.52, 0.78, 1.87, 2.47, 2.31, 1.3, 0.36, -0.23], "images_cell_moment_muB": [0, 0, 0, 0, 0, 0, 0, 0, 0]}, {"minimum_eV": -0.24, "height_A": -2.22, "nearest_neighbours_A": {"S": [2.16, 2.18, 2.19], "Ta": [2.93, 2.93, 2.93]}}, {"hop": "not climbed, as it looked far lower than the highest"}, {"minimum_eV": -0.4, "height_A": -2.68, "nearest_neighbours_A": {"S": [2.24, 2.25, 2.25], "Ta": [2.73]}}], "crosses_this_far_from_the_axis_A": 1.3, "higher_paths_tops_eV": [2.54]}, "structures": {"about": "Cartesian positions in Å, from rev-vdW-DF2, of the guest and of 24 of the sheet's atoms about its way.", "cell": [[13.302, 0.0, 0.0], [-6.651, 11.52, 0.0], [0.0, 0.0, 17.0]], "empty": ["Ta -1.56 0.92 -0.04", "O 0.02 -0.03 0.97", "S 0.00 0.00 -1.77", "Ta -3.33 3.86 0.03", "S -1.64 2.83 1.54", "S -1.69 2.88 -1.56", "Ta -0.03 -1.82 -0.04", "S 1.62 -2.82 1.55", "S 1.64 -2.88 -1.55", "Ta 1.55 0.95 -0.03", "S 3.25 0.01 1.54", "S 3.32 0.02 -1.54", "Ta 0.03 3.80 -0.02", "S 1.65 2.83 1.56", "S 1.69 2.87 -1.58", "S 0.00 5.75 1.53", "Ta 3.33 -1.94 -0.01", "Ta 3.31 3.86 0.02", "Ta -5.01 0.96 0.03", "S -3.26 0.00 1.53", "S -3.33 0.02 -1.54", "Ta -3.29 -1.94 -0.02", "S -1.62 -2.84 1.56", "S -1.64 -2.90 -1.58"], "landing_from_above": ["Cu -1.42 0.82 2.49", "Ta -1.60 0.92 -0.16", "O -0.01 0.01 1.01", "S 0.02 -0.01 -1.76", "Ta -3.35 3.84 0.03", "S -1.60 2.86 1.54", "S -1.69 2.91 -1.57", "Ta -0.03 -1.82 -0.04", "S 1.61 -2.82 1.54", "S 1.64 -2.89 -1.53", "Ta 1.56 0.93 -0.05", "S 3.24 0.01 1.55", "S 3.32 0.02 -1.54", "Ta 0.04 3.83 -0.04", "S 1.63 2.82 1.56", "S 1.70 2.86 -1.59", "S 0.01 5.75 1.54", "Ta 3.34 -1.92 0.00", "Ta 3.29 3.85 0.03", "Ta -5.00 0.98 0.03", "S -3.27 -0.04 1.54", "S -3.37 0.01 -1.58", "Ta -3.29 -1.94 -0.04", "S -1.63 -2.83 1.56", "S -1.63 -2.90 -1.58"], "landing_from_below": ["Cu -1.72 0.99 -2.72", "Ta -1.55 0.89 0.00", "O 0.05 -0.03 0.92", "S 0.05 -0.03 -1.81", "Ta -3.37 3.86 0.04", "S -1.64 2.84 1.51", "S -1.68 2.92 -1.55", "Ta -0.06 -1.86 -0.04", "S 1.62 -2.82 1.54", "S 1.65 -2.89 -1.54", "Ta 1.58 0.97 -0.05", "S 3.25 0.01 1.55", "S 3.32 0.02 -1.55", "Ta 0.07 3.82 -0.02", "S 1.65 2.82 1.57", "S 1.70 2.88 -1.60", "S -0.01 5.75 1.55", "Ta 3.34 -1.92 0.00", "Ta 3.29 3.86 0.02", "Ta -5.02 0.99 0.03", "S -3.28 0.00 1.51", "S -3.37 0.00 -1.56", "Ta -3.27 -1.96 -0.02", "S -1.62 -2.85 1.58", "S -1.65 -2.91 -1.60"], "top_of_the_path": ["Cu -0.24 1.33 0.15", "Ta -2.35 1.16 -1.13", "O 0.71 -0.22 1.01", "S -0.42 -0.06 -1.66", "Ta -3.42 3.90 -0.18", "S -1.66 2.69 1.21", "S -1.68 3.26 -1.95", "Ta 0.03 -1.92 0.01", "S 1.62 -2.91 1.66", "S 1.70 -2.80 -1.46", "Ta 2.17 0.99 0.90", "S 3.75 -0.19 2.09", "S 3.21 0.03 -1.08", "Ta 0.00 3.99 0.01", "S 1.65 3.09 1.93", "S 1.63 2.60 -1.14", "S -0.01 5.79 1.61", "Ta 3.42 -2.03 0.24", "Ta 3.35 3.87 0.21", "Ta -5.15 1.00 -0.20", "S -3.17 0.08 0.98", "S -3.85 -0.25 -2.15", "Ta -3.40 -2.00 -0.26", "S -1.70 -2.73 1.47", "S -1.60 -2.93 -1.64"]}, "run_times": ["relaxation with rev-vdW-DF2 in our DFT code (3 atoms): 9 s on 8 vCPUs (AMD EPYC).", "starting structures, relaxed by the learned potential PET-MAD-S 1.6 (48 atoms): 43 s on 4 vCPUs (AMD EPYC).", "rev-vdW-DF2 relaxations in our DFT code, with searches for lower electronic states, 12 runs (48 to 49 atoms): 118 to 229 s each on 16 vCPUs (AMD EPYC, Intel Xeon).", "a search for resting places and paths, by the learned potential PET-MAD-S 1.6 (49 atoms): 834 s on 8 vCPUs (AMD EPYC).", "rev-vdW-DF2 climbing elastic band in our DFT code, with a search for lower electronic states at its top, 2 runs (49 atoms): 597 to 700 s each on 16 vCPUs (AMD EPYC).", "single points in our DFT code, with searches for lower electronic states, by rev-vdW-DF2, r²SCAN+rVV10, RPBE, 5 runs (1 to 49 atoms): 43 to 2,030 s each on 16 vCPUs (AMD EPYC).", "single points in our DFT code, with searches for lower electronic states, by rev-vdW-DF2 (48 atoms): 109 s on 16 vCPUs (AMD EPYC).", "rev-vdW-DF2 relaxation of the solid metal in our DFT code (1 atoms): 11 s on 8 vCPUs (AMD EPYC)."]}